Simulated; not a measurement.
{"title": "SiH₂Cl₂(g) → SiHCl₂* + H*, at the two atoms of one dimer (bare Si and bare Si) on Si(001)-2×1, strained by +3.0% in its plane", "sort": "dissociative adsorption", "process": "epitaxy on Si from the vapour, or its doping, pretreatment or contamination", "equation": "SiH₂Cl₂(g) → SiHCl₂* + H*", "surface": "Si(001)-2×1, strained by +3.0% in its plane: rows of dimers, eight to a cell. It is clean. The site is the two atoms of one dimer (Si and Si), which are bare. In the equation, * marks a group on the surface.", "molecules": ["dichlorosilane"], "series": [{"series": "dissociative adsorption, as the strain changes (reaction: SiH₂Cl₂(g) → SiHCl₂* + H*; crystal: Si; face: (001)-2×1; cover of the other sites: none; at the two atoms of one dimer (bare Si and bare Si))", "what_changes": "the strain", "here": "strained by +3.0% in its plane"}, {"series": "dissociative adsorption, as the reaction changes (crystal: Si; face: (001)-2×1; cover of the other sites: none; strain: strained by +3.0% in its plane; at the two atoms of one dimer (bare Si and bare Si))", "what_changes": "the reaction", "here": "SiH₂Cl₂(g) → SiHCl₂* + H*"}], "method": {"slab": "The slab has 7 atomic layers, and was built, before its strain, at the bulk's r²SCAN+rVV10 lattice constants. Its lowest two layers are held, as is the underside's ending of H. The top's reconstruction and cover were chosen, and weren't tested against others. For this record DFT relaxed all but the 64 held atoms of the slab's 144 (Si₁₁₂H₃₂), in a periodic cell of 15.84 by 15.84 Å at 90° (2.51 nm²) that is 27.5 Å high.", "dft": "Plane-wave PAW DFT in our DFT code, with a cutoff of 510 eV (around which the plane waves fade out), the single k-point (0.25, 0.25), Gaussian smearing of 0.02 eV and a dipole correction. Each gas is one molecule in a box, at the same cutoff. Structures were converged on r²SCAN+rVV10's own forces, to 0.03 eV/Å unless a doubt says otherwise, by our optimiser, in which a learned potential only chooses the next point. Each energy is then a single point with a search for lower electronic states, magnetic ones included. The values in HSE06-D3(BJ), rev-vdW-DF2 and RPBE are such single points on r²SCAN+rVV10's structures, and not those methods' own minima or saddles. RPBE has no dispersion term, so can put a state that dispersion binds, as it does a large adsorbed molecule, far too high. The values on a finer k-mesh are single points on the same structures. VASP 6.6.1 repeated r²SCAN+rVV10's single points, with its own PAW datasets and a cutoff of 600 eV.", "search": "Paths were searched with the potential PET-MAD (PET-MAD-S 1.6, learned from r²SCAN without spin), with D3(BJ) added. From 2 choices of reacting atoms it relaxed 202 poses with the bonds half made, tried to climb from 21 of them to saddles, and drove the bonds from 20 other starts, and found 18 paths, repeats included. Some of those tries were on this slab with its other bare atoms of group IV capped by H, since the potential can let them catch the fragments. A saddle from there was only a first guess on the bare slab. 3 of the lowest paths were then tried in DFT. The record gives one that runs downhill from the gas if there is one, and otherwise the lowest, preferring those without side reactions. Each saddle has a negative curvature in DFT, and was followed down on both sides. A lower path, or another reaction altogether, may exist. Any barrier between the gas and the path's start wasn't searched for in DFT.", "zero_point_terms": "They are harmonic, from the vibrations of 11 atoms at and around the reacting bonds, with all the others held. Each is for r²SCAN+rVV10's own states, and needn't suit a method whose value is between others.", "warnings": "The optimiser's points go through the program's interface for dynamics, which can warn of a trajectory's energy whenever the search jumps to an unrelated structure. A real change of electronic state at a given structure shows against its single point, and is then listed as a doubt."}, "known_errors": ["This sort of step missed our check against measurements. Against 3 measured activation energies of hydrides' and HCl's sticking on Si(001) and Ge(001), with zero-point terms added and the lowest of our mechanisms for each, r²SCAN+rVV10 was off by 0.33 eV on average (98% of their mean size), and too low in each. On the same structures the error was 0.26 eV (77%) in HSE06-D3(BJ), 0.21 eV (62%) in rev-vdW-DF2, 0.19 eV (57%) in RPBE. An apparent activation energy of sticking is only a rough measure of the saddle's energy from the gas.", "In 94 random steps of this kind, a second search with two to four times the tries found a path more than 0.1 eV lower, or one with no barrier, in 6, where barriers averaged 1.0 eV. Six slower ones hadn't ended, and neither search can find a mechanism that wasn't among its routes.", "On our structures, mostly of non-metals, VASP's single points repeated 133 of r²SCAN+rVV10's barriers to 0.008 eV on average (1% of their mean size), and 159 reaction energies to 0.012 eV (1%). A finer k-mesh moved such values by under 0.01 eV on average (under 1%), and by 0.17 eV at most.", "Energies are electronic ones, extrapolated to no smearing, with no zero-point, thermal or entropy terms and no spin–orbit coupling. They hold for this slab and coverage, and the slab's size wasn't varied for this case."], "doubts": ["Some of these results are doubtful; see the notes after them."], "reacting_bonds": {"site_and_mechanism": "SiHCl₂ goes to a surface Si atom and H to the other", "bonds_to_form": ["Si145–Si12", "H148–Si11"], "bonds_to_break": ["Si145–H148"]}, "outcome": "One saddle was found on the path.", "values": [{"quantity": "barrier", "definition": "The energy of the saddle less that of the adsorbed complex. The path itself starts 0.04 eV above the latter, and no barrier between those two was calculated.", "eV": {"r²SCAN+rVV10": 0.15, "HSE06-D3(BJ)": 0.18, "rev-vdW-DF2": 0.24, "RPBE": 0.08, "r²SCAN+rVV10 on a finer k-mesh": 0.16, "r²SCAN+rVV10 in VASP": 0.16}, "agreement": "The slab's 3 methods with dispersion span 0.09 eV, or 60% of r²SCAN+rVV10's value.", "zero_point_term_to_add_eV": {"r²SCAN+rVV10": -0.02}}, {"quantity": "saddle's energy from the gas", "definition": "The energy of the saddle less that of the reactants apart. It's negative where the saddle lies below the gas's level.", "eV": {"r²SCAN+rVV10": -0.29, "HSE06-D3(BJ)": -0.42, "rev-vdW-DF2": -0.21, "RPBE": 0.28, "r²SCAN+rVV10 on a finer k-mesh": -0.29, "r²SCAN+rVV10 in VASP": -0.3}, "agreement": "The slab's 3 methods with dispersion agree on the sign, and span 0.21 eV, or 72% of r²SCAN+rVV10's value. RPBE, without dispersion, has the opposite sign to r²SCAN+rVV10.", "zero_point_term_to_add_eV": {"r²SCAN+rVV10": -0.01}}, {"quantity": "reverse barrier", "definition": "The energy of the saddle less that of the path's end.", "eV": {"r²SCAN+rVV10": 2.16, "HSE06-D3(BJ)": 2.13, "rev-vdW-DF2": 2.02, "RPBE": 2.01, "r²SCAN+rVV10 on a finer k-mesh": 2.16, "r²SCAN+rVV10 in VASP": 2.17}, "agreement": "The slab's 3 methods with dispersion span 0.14 eV, or 6% of r²SCAN+rVV10's value.", "zero_point_term_to_add_eV": {"r²SCAN+rVV10": -0.03}}, {"quantity": "largest rise", "definition": "Each method's own largest rise from one state to a later one, between the reactants and the products, among the states that it calculated. In r²SCAN+rVV10 it's from the adsorbed complex to the saddle.", "eV": {"r²SCAN+rVV10": 0.15, "HSE06-D3(BJ)": 0.18, "rev-vdW-DF2": 0.24, "RPBE": 0.28, "r²SCAN+rVV10 on a finer k-mesh": 0.16, "r²SCAN+rVV10 in VASP": 0.16}, "agreement": "The slab's 3 methods with dispersion span 0.09 eV, or 60% of r²SCAN+rVV10's value.", "zero_point_term_to_add_eV": {"r²SCAN+rVV10": -0.02}}, {"quantity": "adsorption energy", "definition": "The energy of the adsorbed complex less that of the reactants apart. It's negative where the gas binds, before it reacts. Only places near the reacting sites were searched.", "eV": {"r²SCAN+rVV10": -0.44, "HSE06-D3(BJ)": -0.6, "rev-vdW-DF2": -0.45, "RPBE": 0.21, "r²SCAN+rVV10 on a finer k-mesh": -0.44, "r²SCAN+rVV10 in VASP": -0.45}, "agreement": "The slab's 3 methods with dispersion agree on the sign, and span 0.16 eV, or 36% of r²SCAN+rVV10's value. RPBE, without dispersion, has the opposite sign to r²SCAN+rVV10.", "zero_point_term_to_add_eV": {"r²SCAN+rVV10": 0.01}}, {"quantity": "reaction energy", "definition": "The energy of the path's end less that of the reactants apart. It's negative where the step releases energy. The product is the minimum in which this path ends, and may not be the lowest.", "eV": {"r²SCAN+rVV10": -2.45, "HSE06-D3(BJ)": -2.54, "rev-vdW-DF2": -2.23, "RPBE": -1.72, "r²SCAN+rVV10 on a finer k-mesh": -2.44, "r²SCAN+rVV10 in VASP": -2.47}, "agreement": "The slab's 3 methods with dispersion agree on the sign, and span 0.31 eV, or 13% of r²SCAN+rVV10's value. RPBE, without dispersion, has the same sign as r²SCAN+rVV10.", "zero_point_term_to_add_eV": {"r²SCAN+rVV10": 0.02}}, {"quantity": "reaction energy to the lowest product found", "definition": "The same equation's energy, to the lowest product of a separate search over sites and conformers, which a learned potential proposed and DFT relaxed. No path to that product was calculated. This case's series take this value. Its route or site, before it relaxed: SiHCl₂ goes to a surface Si atom and H to the other. In it Si11 is bonded to H148, Si23, Si27 and Si12; Si12 is bonded to Si145, Si28, Si24 and Si11; Si145 is bonded to H149, Cl147, Cl146 and Si12; H148 is bonded to Si11. It's the lower of the two in r²SCAN+rVV10, but in RPBE the product of the plain reaction energy lies lower.", "eV": {"r²SCAN+rVV10": -2.57, "HSE06-D3(BJ)": -2.6, "rev-vdW-DF2": -2.32, "RPBE": -1.62, "r²SCAN+rVV10 on a finer k-mesh": -2.55, "r²SCAN+rVV10 in VASP": -2.59}, "agreement": "The slab's 3 methods with dispersion agree on the sign, and span 0.28 eV, or 11% of r²SCAN+rVV10's value. RPBE, without dispersion, has the same sign as r²SCAN+rVV10."}], "rate_constants": {"about": "log₁₀ of rates in s⁻¹ over one saddle at one site, by harmonic transition-state theory. Each takes its method's energies, and r²SCAN+rVV10's quantum vibrations of the atoms that the zero-point terms cover, with those under 50 cm⁻¹ raised to that. The spread is that of the methods with dispersion. It isn't the whole error, since tunnelling, other paths, anharmonic motion and the other atoms' entropy are left out. None is given where a barrier is too low for the theory, or from a molecule that the method binds by under 3kT. They haven't been checked against measurements, and aren't rates of growth or etching.", "tables": [{"of": "From the gas over the saddle. It's for a free site and an ideal gas at 1 Torr, and holds while adsorbed molecules mostly desorb again. None is given where they would mostly fill the site.", "rates": [{"celsius": 400, "log10_per_second": {"r²SCAN+rVV10": 2.9, "HSE06-D3(BJ)": 3.8, "rev-vdW-DF2": 2.3, "RPBE": -1.4}, "spread_in_decades": 1.5}, {"celsius": 600, "log10_per_second": {"r²SCAN+rVV10": 2.5, "HSE06-D3(BJ)": 3.3, "rev-vdW-DF2": 2.1, "RPBE": -0.8}, "spread_in_decades": 1.2}, {"celsius": 800, "log10_per_second": {"r²SCAN+rVV10": 2.4, "HSE06-D3(BJ)": 3.0, "rev-vdW-DF2": 2.0, "RPBE": -0.3}, "spread_in_decades": 1.0}, {"celsius": 1000, "log10_per_second": {"r²SCAN+rVV10": 2.3, "HSE06-D3(BJ)": 2.8, "rev-vdW-DF2": 2.0, "RPBE": 0.0}, "spread_in_decades": 0.8}]}, {"of": "From the adsorbed complex over the saddle. The molecule can desorb instead, so this doesn't rank gases by how readily they react.", "rates": [{"celsius": 400, "log10_per_second": {"r²SCAN+rVV10": 10.6, "HSE06-D3(BJ)": 10.4, "rev-vdW-DF2": 10.0, "RPBE": null}, "spread_in_decades": 0.6}, {"celsius": 600, "log10_per_second": {"r²SCAN+rVV10": 10.8, "HSE06-D3(BJ)": 10.7, "rev-vdW-DF2": 10.3, "RPBE": null}, "spread_in_decades": 0.5}, {"celsius": 800, "log10_per_second": {"r²SCAN+rVV10": 10.9, "HSE06-D3(BJ)": 10.8, "rev-vdW-DF2": 10.5, "RPBE": null}, "spread_in_decades": 0.4}, {"celsius": 1000, "log10_per_second": {"r²SCAN+rVV10": 11.0, "HSE06-D3(BJ)": 10.9, "rev-vdW-DF2": 10.7, "RPBE": null}, "spread_in_decades": 0.3}]}, {"of": "Backwards from the path's end over the saddle.", "rates": [{"celsius": 400, "log10_per_second": {"r²SCAN+rVV10": -3.1, "HSE06-D3(BJ)": -2.8, "rev-vdW-DF2": -2.0, "RPBE": -2.0}, "spread_in_decades": 1.1}, {"celsius": 600, "log10_per_second": {"r²SCAN+rVV10": 0.6, "HSE06-D3(BJ)": 0.8, "rev-vdW-DF2": 1.4, "RPBE": 1.5}, "spread_in_decades": 0.8}, {"celsius": 800, "log10_per_second": {"r²SCAN+rVV10": 2.9, "HSE06-D3(BJ)": 3.1, "rev-vdW-DF2": 3.6, "RPBE": 3.6}, "spread_in_decades": 0.7}, {"celsius": 1000, "log10_per_second": {"r²SCAN+rVV10": 4.5, "HSE06-D3(BJ)": 4.6, "rev-vdW-DF2": 5.0, "RPBE": 5.1}, "spread_in_decades": 0.5}]}]}, "notes": ["HSE06-D3(BJ)'s values are less sure, since the program warned of the adsorbed complex (dispersion reference change).", "r²SCAN+rVV10 on a finer k-mesh's values are less sure, since the program warned of the surface before the step, the saddle, the path's end and the adsorbed complex (unconfirmed nonmagnetic state)."], "states": {"about": "All of these are r²SCAN+rVV10's, unless a key names another method. An atom's number is its place in the cell, and a bonded neighbour is any atom within about 1.3 times the sum of the covalent radii, which at a saddle can be a mere contact. Energies count from the surface before the step, with any arriving gas far away. An imaginary wavenumber is from DFT's curvature along a direction that the optimiser's model gave, so its size is a lower limit. Stiff vibrations are the harmonic ones above 1300 cm⁻¹, of the atoms around the reacting bonds alone. Bader's charges are left out where their basins were doubtful, and on a slab with covalent bonds between like atoms, where their signs can mislead. Löwdin's are on another scale, and are too positive by the electrons that their orbitals miss, as their mean shows. A slab's gap and edges are those of the whole thin slab at its k-points, surface states and underside included, so they aren't the material's own. Those points omit Γ, so they can overstate even the slab's gap, and serve only to compare states. Where a molecule has no bound empty level, its LUMO is a state of its box. The dipole is the whole cell's, and is positive where its positive end is on top.", "in_order": [{"state": "the surface before the step", "is": "a minimum", "bonded_neighbours_Å": {"Si11": "Si12 2.32, Si23 2.37, Si27 2.37", "Si12": "Si11 2.32, Si28 2.39, Si24 2.39"}, "loewdin_charges_e": {"Si11": 0.21, "Si12": -0.12, "mean of all atoms": 0.04}, "gap_eV": {"r²SCAN+rVV10": 0.28, "HSE06-D3(BJ)": 0.64}, "band_edges_from_the_vacuum_eV": {"r²SCAN+rVV10": {"highest_filled": -5.19, "lowest_empty": -4.91}, "HSE06-D3(BJ)": {"highest_filled": -5.35, "lowest_empty": -4.71}}, "dipole_e_Å": -0.34}, {"state": "the arriving gas", "is": "a molecule of SiH₂Cl₂", "lengths_Å": {"Si145–H148": 1.47}, "stiff_vibrations_per_cm": [2268, 2280], "bonded_neighbours_Å": {"Si145": "H148 1.47, H149 1.47, Cl146 2.04, Cl147 2.04", "H148": "Si145 1.47"}, "loewdin_charges_e": {"Si145": 0.97, "H148": -0.08, "mean of all atoms": 0.07}, "homo_lumo_gap_eV": {"r²SCAN+rVV10": 7.38, "HSE06-D3(BJ)": 8.03}}, {"state": "the adsorbed complex", "is": "a minimum off the path, the lowest that was found with the gas whole, which may lie at another site", "energy_eV": -0.44, "lengths_Å": {"Si145–H148": 1.47, "Cl146–Si8": 2.84, "Cl146–Si20": 3.73}, "stiff_vibrations_per_cm": [2272, 2295], "bonded_neighbours_Å": {"Si8": "Si7 2.37, Si20 2.37, Si24 2.37", "Si20": "Si8 2.37, Si35 2.38, Si4 2.40, Si36 2.43", "Si145": "H148 1.47, H149 1.47, Cl147 2.03, Cl146 2.08", "Cl146": "Si145 2.08", "H148": "Si145 1.47"}, "loewdin_charges_e": {"Si8": 0.24, "Si20": 0.05, "Si145": 0.94, "Cl146": -0.16, "H148": -0.06, "mean of all atoms": 0.04}, "gap_eV": {"r²SCAN+rVV10": 0.3, "HSE06-D3(BJ)": 0.66}, "dipole_e_Å": 0.08}, {"state": "the path's start", "is": "a minimum", "energy_eV": -0.4, "lengths_Å": {"Si145–Si12": 3.77, "H148–Si11": 1.8, "Si145–H148": 1.54}}, {"state": "the saddle", "is": "a saddle", "energy_eV": -0.29, "lengths_Å": {"Si145–Si12": 2.95, "H148–Si11": 1.67, "Si145–H148": 1.61}, "angles_deg": {"H148–Si145–Si12": 79, "Si145–H148–Si11": 120}, "imaginary_wavenumber_per_cm": 82, "stiff_vibrations_per_cm": [1628, 2285], "bonded_neighbours_Å": {"Si11": "H148 1.67, Si27 2.39, Si12 2.39, Si23 2.39, Si145 2.84", "Si12": "Si11 2.39, Si28 2.40, Si24 2.40", "Si145": "H149 1.47, H148 1.61, Cl147 2.03, Cl146 2.07, Si11 2.84", "H148": "Si145 1.61, Si11 1.67"}, "loewdin_charges_e": {"Si11": 0.23, "Si12": -0.18, "Si145": 0.96, "H148": -0.07, "mean of all atoms": 0.04}, "gap_eV": {"r²SCAN+rVV10": 0.32, "HSE06-D3(BJ)": 0.68}, "dipole_e_Å": -0.29}, {"state": "the path's end", "is": "a minimum", "energy_eV": -2.45, "lengths_Å": {"Si145–Si12": 2.32, "H148–Si11": 1.49, "Si145–H148": 3.8}, "stiff_vibrations_per_cm": [2164, 2210], "bonded_neighbours_Å": {"Si11": "H148 1.49, Si27 2.39, Si23 2.39, Si12 2.41", "Si12": "Si145 2.32, Si24 2.38, Si28 2.38, Si11 2.41", "Si145": "H149 1.48, Cl147 2.05, Cl146 2.05, Si12 2.32", "H148": "Si11 1.49"}, "loewdin_charges_e": {"Si11": 0.16, "Si12": 0.0, "Si145": 0.81, "H148": -0.03, "mean of all atoms": 0.04}, "gap_eV": {"r²SCAN+rVV10": 0.33, "HSE06-D3(BJ)": 0.68}, "dipole_e_Å": -0.44}]}, "structures": {"about": "Positions in Å of the reacting groups and the atoms that hold them, with the vacuum along +z. The slab is periodic in its plane, so two bonded atoms may be printed a cell apart. The minima and saddles are r²SCAN+rVV10's.", "the path's start": "Si11 8.89 7.91 14.43; Si12 11.19 7.92 15.07; Si23 8.06 5.85 13.60; Si24 11.74 6.06 13.64; Si27 8.06 9.98 13.59; Si28 11.75 9.78 13.63; Si145 8.29 8.36 17.44; Cl146 6.46 8.98 18.04; Cl147 8.93 6.73 18.45; H148 8.03 7.86 16.00; H149 9.27 9.45 17.45", "the saddle": "Si11 8.85 7.92 14.46; Si12 11.18 7.92 14.98; Si23 8.06 5.83 13.60; Si24 11.75 6.02 13.63; Si27 8.06 10.00 13.59; Si28 11.75 9.81 13.62; Si145 9.32 8.15 17.26; Cl146 7.70 8.55 18.47; Cl147 10.05 6.38 17.92; H148 8.30 7.94 16.04; H149 10.12 9.38 17.35", "the path's end": "Si11 8.63 7.92 14.77; Si12 11.05 7.92 14.75; Si23 8.06 5.90 13.62; Si24 11.75 5.97 13.57; Si27 8.06 9.93 13.62; Si28 11.75 9.87 13.57; Si145 11.93 7.93 16.90; Cl146 11.30 9.62 17.88; Cl147 11.28 6.26 17.90; H148 8.19 7.92 16.20; H149 13.41 7.92 16.94"}, "notes_on_the_results": {"doubts": ["The program warned of the lowest product in HSE06-D3(BJ) (dispersion reference change).", "In the lowest product the tilts of a row that takes no part no longer alternate. Its energy includes that change, which is the surface's own."]}, "run_times": ["relaxations with the learned potential PET-MAD and D3(BJ) (144 atoms): 67 s on 8 vCPUs (AMD EPYC).", "r²SCAN+rVV10 relaxation in our DFT code, with the learned potential PET-MAD choosing the steps, 13 runs (144 to 149 atoms): 81 to 1,145 s each on 16 vCPUs (AMD EPYC, Intel Xeon).", "r²SCAN+rVV10 single point in our DFT code, with a search for lower electronic states, 16 runs (144 to 149 atoms): 182 to 1,411 s each on 16 vCPUs (AMD EPYC, AMD EPYC 9755, Intel Xeon, Intel Xeon 6975P-C).", "search for the step's paths with the learned potential PET-MAD and D3(BJ), 2 runs (149 to 163 atoms): 2,284 to 3,328 s each on 16 vCPUs (AMD EPYC).", "r²SCAN+rVV10 relaxation of a molecule in our DFT code, with the learned potential PET-MAD choosing the steps (5 atoms): 17 s on 8 vCPUs (AMD EPYC).", "r²SCAN+rVV10 single point of a molecule in our DFT code, with a search for lower electronic states, 2 runs (5 atoms): 21 to 22 s each on 8 vCPUs (AMD EPYC).", "r²SCAN+rVV10 search for saddles and their ends in our DFT code, with the learned potential PET-MAD choosing the steps (149 atoms): 1,405 s on 16 vCPUs (AMD EPYC).", "search for the lowest product with the learned potential PET-MAD and D3(BJ) (149 atoms): 433 s on 16 vCPUs (AMD EPYC).", "rev-vdW-DF2 single point in our DFT code, with a search for lower electronic states, 2 runs (144 to 149 atoms): 142 to 170 s each on 16 vCPUs (AMD EPYC, AMD EPYC 9755).", "RPBE single point in our DFT code, with a search for lower electronic states, 2 runs (144 to 149 atoms): 128 to 141 s each on 16 vCPUs (AMD EPYC, Intel Xeon 6975P-C).", "HSE06-D3(BJ) single point in our DFT code, with a search for lower electronic states (149 atoms): 27 s on one H100.", "r²SCAN+rVV10 single point in our DFT code, with a search for lower electronic states, 2 runs (144 to 149 atoms): 314 to 731 s each on 32 vCPUs (AMD EPYC).", "rev-vdW-DF2 single point of a molecule in our DFT code, with a search for lower electronic states (5 atoms): 11 s on 8 vCPUs (AMD EPYC).", "RPBE single point of a molecule in our DFT code, with a search for lower electronic states (5 atoms): 7 s on 8 vCPUs (AMD EPYC).", "HSE06-D3(BJ) single point of a molecule in our DFT code, with a search for lower electronic states (5 atoms): 16 s on 8 vCPUs (AMD EPYC).", "HSE06-D3(BJ) single point in our DFT code, with a search for lower electronic states (144 atoms): 27 s on one H200.", "rev-vdW-DF2 single points on 3 structures in our DFT code, with a search for lower electronic states (149 atoms): 312 s on 16 vCPUs (AMD EPYC).", "RPBE single points on 3 structures in our DFT code, with a search for lower electronic states (149 atoms): 414 s on 16 vCPUs (AMD EPYC).", "HSE06-D3(BJ) single points on 3 structures in our DFT code, with a search for lower electronic states (149 atoms): 66 s on one H200.", "r²SCAN+rVV10 single points on 3 structures in our DFT code, with a search for lower electronic states (149 atoms): 3,491 s on 32 vCPUs (AMD EPYC).", "r²SCAN+rVV10 force constants by finite differences in our DFT code, 4 runs (144 to 149 atoms): 516 to 1,241 s each on 16 vCPUs (AMD EPYC).", "r²SCAN+rVV10 force constants by finite differences in our DFT code (5 atoms): 58 s on 8 vCPUs (AMD EPYC)."]}